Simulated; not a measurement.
{"property": "adsorption energy", "adsorbate": "ZnEt2", "adsorbate_name": "diethylzinc", "adsorbate_formula": "C4H10Zn", "surface": "bare rutile GeO₂(110)", "series": ["Adsorption of ZnEt2 on the bare (110) faces of rutile oxides, changing the metal"], "definition": "The energy of the slab with one adsorbate, less those of the relaxed clean slab and the free adsorbate, so that a negative one means binding. It has no zero-point, thermal or spin–orbit term.", "method": "Plane-wave PAW DFT, with a dipole correction and Gaussian smearing of 0.01 eV, extrapolated to none. r²SCAN+rVV10 relaxed the slabs at a cutoff of 570 eV with the Γ point. rev-vdW-DF2, RPBE-D3, HSE06-D3 and ωB97M-V are self-consistent single points on those structures, at 510 eV (570 for ωB97M-V). D3 is the dftd3 library's, with zero damping for RPBE and Becke–Johnson damping for HSE06. The free adsorbate is in a box, at Γ, relaxed from a conformer that the learned potential OrbMol chose. The DFT code's cutoffs are the middle of a smooth edge, and its single points have its search for lower electronic states. The slab's runs have no spin, and that with the adsorbate was tested for a magnetic state.", "slab": "The slab was cut from the bulk crystal, with 4 trilayers, of which the lowest 2 are held. Its back is bare and relaxed. Its cell has 96 O and 48 Ge, and one adsorbate on one side, which is 0.93 per nm².", "search": "The learned potential PET-MAD with D3 and another learned potential proposed poses from 240 starts and 48 further moves. DFT took a few steps in 12 trials, and went on to relax 7. The search was for the whole molecule, and didn't look for its reactions, whose products may lie much lower. Starts were put in contact, so a barrier may lie between the gas and a structure here.", "known_errors": "Against 25 measured energies of small molecules on bare MgO, TiO₂ and ZnO, r²SCAN+rVV10 passed our check. It missed them by 0.12 eV on average (20% of their mean), always binding too strongly, and changes between like cases by 0.08 eV (23%). The other methods' errors in the energies were 9% in rev-vdW-DF2, 17% in RPBE-D3, 24% in HSE06-D3 and 19% in ωB97M-V. None of those adsorbates had Zn, so this case counts as unchecked. In 76 adsorptions of molecules on silicon and, less often, its oxide and nitride, mostly weak ones, the mean differences from our values corrected to CCSD(T) were 8% (0.05 eV) for r²SCAN+rVV10, 10% for rev-vdW-DF2, 12% for ωB97M-V, 15% for RPBE-D3 and 17% for HSE06-D3. In 70 random cases, two searches that were at least as thorough as this one differed by over 0.05 eV in five (by up to 1.2 eV, or about 50%), and in a sixth only one of them found a minimum with the molecule whole. So a lower structure is missed in a few per cent or more. In 25 cases, 1.3 to 2 times the area moved the energy by 0.02 eV on average (1%), and 0.19 at most. In 27 cases on nine crystalline faces, a slab half as thick again moved it by 0.01 eV on average (1%) and 0.08 at most, but on rutile TiO₂(110) the thickness moved it by up to 0.3 eV (12%).", "notes": ["Binding on this face changes with the number of layers. On the bare slab, split water is bound about 0.1 eV (7%) more weakly than with five or six."], "adsorption_energy_eV": {"r²SCAN+rVV10": -1.2, "rev-vdW-DF2": -0.94, "RPBE-D3": -0.91, "HSE06-D3": -1.13, "ωB97M-V": -1.09}, "agreement": "The 5 functionals agree on the sign. They span 0.29 eV, or 24% of r²SCAN+rVV10's value.", "lower_product_from_another_start": {"about": "So in r²SCAN+rVV10 the whole adsorbate is at best metastable. The barrier to this wasn't calculated and may be high, and other products may lie lower.", "binding": "It is split into C2H5Zn (bonded to the surface's O) and C2H5 (bonded to the surface's Ge). Within the adsorbate 1 Zn–C bond opened. Within the slab 1 Ge–O bond opened.", "energy_from_the_same_zero_eV": {"r²SCAN+rVV10": -2.88, "rev-vdW-DF2": -2.62, "RPBE-D3": -2.51, "HSE06-D3": -2.86, "ωB97M-V": -2.96}}, "log10_of_the_desorption_rate_per_s": {"about": "Only an estimate, which takes the binding energy for the barrier. Its prefactor of 1e16 per second is assumed, and could be off by two or three powers of ten. Each 0.1 eV of error in the energy is about another, and r²SCAN+rVV10 mostly binds too strongly, so the true rate is probably higher, and may lie outside the range. A reaction may come first.", "150 °C": {"r²SCAN+rVV10": 2, "range_over_the_functionals": [2, 5]}, "300 °C": {"r²SCAN+rVV10": 5, "range_over_the_functionals": [5, 8]}}, "in_r²SCAN+rVV10": {"geometry": {"about": "A bond here is a distance within 0.4 Å of the sum of two covalent radii, or 0.3 Å with H.", "binding": "Its Zn is bonded to 1 O of the surface.", "bonds_to_the_surface": {"adsorbate Zn (which had bonds to 2 C) to surface O (which had bonds to 2 Ge)": {"ang": [2.15], "bond_index_ICOBI": [0.09]}}, "height_of_its_lowest_C_over_the_outermost_O_ang": 1.61, "its_most_changed_bonds_free_and_adsorbed_ang": {"Zn–C": [[1.93, 1.982], [1.93, 1.954]], "C–H": [[1.096, 1.136], [1.092, 1.1], [1.092, 1.096], [1.096, 1.094]], "C–C": [[1.534, 1.521], [1.534, 1.531]]}, "angles_free_and_adsorbed_deg": {"at its bonded Zn": [[179.8], [159.3]]}, "largest_move_in_the_slab_but_for_H_ang": {"O": 0.1}, "shortest_distance_to_its_periodic_images_ang": 5.06}, "parts_of_the_energy_eV": {"straining_the_slab": 0.23, "straining_the_adsorbate": 0.26, "between_its_periodic_images_without_the_slab": -0.01, "joining_the_two_in_those_shapes": -1.68}, "rVV10's_term_within_the_whole_eV": -0.51, "bader_charges_e": {"net_on_the_adsorbate's_atoms": 0.18, "at_its_closest_bonds_before_and_after": {"adsorbate Zn (which had bonds to 2 C)": [0.78, 0.91], "surface O (which had bonds to 2 Ge)": [-1.23, -1.27]}}, "dipole_of_the_free_adsorbate_debye": 0.04, "shift_of_the_vacuum_level_on_adsorption_eV": -0.49, "structure": {"about": "In Å, from the slab's nearest atom, with z along the outward normal.", "cell_ang": [[10.619, 0.0, 0.0], [3.333, 10.083, 0.0], [0.0, 0.0, 36.0]], "adsorbate": ["Zn -1.30 1.95 3.35", "C 1.51 1.00 3.11", "C 0.06 0.55 2.98", "H 2.24 0.25 2.81", "H 1.70 1.94 2.57", "H 1.72 1.23 4.16", "H -0.09 -0.39 3.51", "H -0.19 0.28 1.91", "C -3.39 4.01 3.53", "C -2.42 3.19 4.37", "H -4.08 3.37 2.98", "H -3.99 4.69 4.14", "H -2.86 4.63 2.80", "H -1.75 3.84 4.93", "H -2.97 2.61 5.12"], "nearest_atoms_of_the_slab": ["Ge 0.00 0.00 0.00", "O -1.81 2.50 1.33", "O -1.88 0.09 0.15", "O 0.49 1.81 0.12", "O 4.14 -0.85 1.38", "O 1.86 -0.09 0.17", "O -0.51 -1.79 0.20", "Ge 2.33 1.68 -0.09", "O -4.12 3.26 0.19", "O 0.49 4.18 1.36", "O -1.80 4.93 0.20", "O -4.14 0.85 1.37", "Ge -3.65 5.04 -0.08", "O 2.81 3.46 0.20", "O 1.81 -2.50 1.38", "Ge 2.98 -1.67 0.30", "O -3.16 6.81 0.22", "Ge -3.00 1.66 0.24", "O 4.17 1.59 0.22", "Ge -0.64 3.36 0.23", "Ge -2.34 -1.69 -0.10", "O -5.48 5.13 0.23", "Ge -5.97 3.36 -0.09", "O 0.00 -0.01 -1.85", "Ge 1.67 5.04 0.31", "Ge -1.32 6.72 -0.09"]}}, "orbital_levels_from_the_vacuum_eV": {"about": "A thin slab's edges differ from a thick crystal's, and may be those of either face. An empty level within 1.2 eV of the vacuum is left out.", "r²SCAN+rVV10": {"clean_slab_over_the_whole_zone": {"highest_filled": -8.26, "lowest_empty": -5.97}, "free_adsorbate": {"highest_filled": -5.64}, "with_the_adsorbate_on_the_mesh": {"highest_filled": -5.95, "lowest_empty": -5.46, "shares_of_those_on_the_adsorbate": [0.92, 0.04]}}, "HSE06": {"clean_slab_over_the_whole_zone": {"highest_filled": -9.12, "lowest_empty": -5.63}, "free_adsorbate": {"highest_filled": -6.17}, "with_the_adsorbate_on_the_mesh": {"highest_filled": -6.38, "lowest_empty": -5.32, "shares_of_those_on_the_adsorbate": [0.95, 0.02]}}}, "runs_below": "They are those on the slab with its adsorbate, and any that ran out of memory. The references' had like inputs, and are left out with their warnings. The first steps were stopped after six on purpose, which the DFT code can call a failure.", "run_times": ["run in the DFT code that needed more memory, 5 runs: 34 to 1,571 s each on 8 vCPUs (AMD EPYC, Intel Xeon).", "relaxations with a learned potential, and not DFT (159 atoms): 51 s on one shared H100.", "search for poses with the learned potential PET-MAD-S 1.6.0 and D3 (159 atoms): 1,668 s on 16 vCPUs (AMD EPYC).", "r²SCAN+rVV10 first steps from several poses in the DFT code, 4 runs (159 atoms): 338 to 965 s each on 8 vCPUs (Intel Xeon).", "r²SCAN+rVV10 relaxation, 7 runs (159 atoms): 47 to 811 s each on 8 vCPUs (AMD EPYC, Intel Xeon).", "r²SCAN+rVV10 single point, 2 runs (159 atoms): 82 to 377 s each on 16 vCPUs (AMD EPYC, Intel Xeon).", "r²SCAN+rVV10 single point (159 atoms): 377 s on 8 vCPUs (Intel Xeon).", "rev-vdW-DF2 and RPBE single points, 2 runs (159 atoms): 100 to 135 s each on 8 vCPUs (Intel Xeon).", "HSE06 single point, 2 runs (159 atoms): 619 to 626 s each on 8 vCPUs (Intel Xeon).", "ωB97M-V single point, 2 runs (159 atoms): 1,315 to 1,805 s each on 16 vCPUs (Intel Xeon)."]}